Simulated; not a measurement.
{"formula": "Fe", "space_group": "Im-3m", "property": "sound speeds, the Debye temperature, and rough estimates of the thermal conductivity", "method": {"name": "Christoffel's equation for sound, starting from the crystal as relaxed in PBE", "program": "dft", "run_in": "PBE", "by_quantity": ["Debye temperature, longitudinal speed of sound, transverse speed of sound: PBE, from the elastic constants"], "in_general": "The elastic constants, from strained cells in the ground state's own method, give the speeds and the Debye temperature. Cahill's model gives the conductivity of a glass, and Slack's formula a rough one for the crystal, with no scattering calculated and the anharmonicity guessed from Poisson's ratio. In our test on 51 measured crystals, with r²SCAN's elastic constants, Slack's was typically off by a factor of 2.6, either way. The ground state's own program gives the stresses. Our own scripts fit the elastic constants to them, and apply the published formulas."}, "structure": {"cell": {"a": 2.832}, "sites": [["Fe", "2a", 0, 0, 0]], "relaxed_in": "PBE", "starting_structure": "a measured one from the Crystallography Open Database"}, "values": {"longitudinal_sound_speed_of_a_polycrystal_in_km/s": 6.18, "shear_sound_speed_of_a_polycrystal_in_km/s": 3.26, "Debye_mean_of_the_sound_speeds_in_km/s": 3.63, "highest_sound_speed_in_any_direction_in_km/s": 6.42, "lowest_sound_speed_in_any_direction_in_km/s": 2.83, "acoustic_impedance_of_a_polycrystal_in_MRayl": 50.5, "Debye_temperature_from_the_elastic_constants_in_K": 481, "least_lattice_thermal_conductivity_at_300_K_by_Cahill's_model_in_W/(m_K)": 1.17, "lattice_thermal_conductivity_at_300_K_by_Slack's_formula_in_W/(m_K)": null}, "notes_on_the_results": {"notes": ["Sound, from the elastic constants by the DFT code's PBE: in a polycrystal 6.18 km/s lengthwise and 3.26 in shear, from a bulk modulus of 197 GPa, a shear modulus of 86.9 GPa and a density of 8.17 g/cm³. Its acoustic impedance is 50.5 MRayl.", "The three waves' speeds in km/s are 5.90, 3.58 and 3.58 along a. Over all directions they range from 2.83 to 6.42.", "Debye temperature: 481 K, from a mean speed of 3.63 km/s, which is over the single crystal's directions and weights the slowest waves most.", "Cahill's model gives 1.17 W/(m K) at 300 K for the conductivity that its lattice would have as a glass, which is roughly the least that it could have.", "In PBE it is a metal, whose electrons carry and scatter heat, so Slack's estimate is left out."]}, "run_times": {"this_calculation": ["PBE relaxation in a fixed cell for the elastic constants, 2 runs (1 atom, 33×33×33 k-mesh, spin-polarised, 1 step): 11 to 15 s each on 16 vCPUs (AMD EPYC).", "PBE relaxation in a fixed cell for the elastic constants (1 atom, 33×33×33 k-mesh, spin-polarised, 1 step): 5 s on 4 vCPUs (AMD EPYC).", "Together these used 7.3 vCPU-minutes."]}}